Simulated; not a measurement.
{"formula": "SrRhGa3", "space_group": "I4mm", "property": "Bader charges", "method": {"name": "r²SCAN, with Bader's analysis of the density", "program": "our DFT code", "known_error": "In our tests on over 100 crystals, our DFT code's and VASP's mean charges of an element differed by 0.01 e in the median, and by about 0.3 e at most, in perchlorates, where our DFT code's match a calculation with all the electrons."}, "notes": ["Sites are numbered by element in the order of the structure's list, and are given only where an element's atoms differ by 0.05 e or more.", "A Bader charge is not an oxidation state: in a salt it's usually smaller, and in an alloy it also counts how the atoms share the space.", "Our own script averages the atoms' charges, and gives any maximum of the density on a bond between two like atoms of a non-metal or metalloid to those atoms.", "Electrons between the atoms, as in an electride, count as an atom's unless the density has a maximum there."], "values": {"mean_charges_e": {"Sr": 1.38, "Rh": -1.1, "Ga": -0.09}, "charges_of_unlike_sites_e": {"Ga1": -0.38, "Ga2": 0.05}, "mean_basin_volumes_Å3": {"Sr": 18.5, "Rh": 23.8, "Ga": 19.5}}, "structure": {"cell": {"a": 4.366, "c": 10.585}, "sites": [["Sr", "2a", 0, 0, 0], ["Rh", "2a", 0, 0, 0.3679], ["Ga", "2a", 0, 0, 0.6007], ["Ga", "4b", 0, 0.5, 0.2541]], "relaxed_in": "r²SCAN", "starting_structure": "a calculated one from the Open Quantum Materials Database"}, "ground_state": {"method": "r²SCAN", "program": "our DFT code", "energy_above_hull_meV_per_atom": 63, "magnetic_order": "none"}, "run_times": {"this_property": ["Our DFT code, r²SCAN single point with Bader charges (5 atoms, 864 k-points): 20 s on 4 vCPUs (AMD EPYC)."]}}